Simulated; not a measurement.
{"formula": "TiFe4Sn", "space_group": "F-43m", "property": "surface energy and work function", "of": {"face": "(1 0 0)", "termination": "half a plane of Sn, with 2 Fe at 0.87 Å beneath it as cut"}, "method": {"name": "r²SCAN on a slab", "program": "dft", "known_error": "In our r²SCAN tests on four faces of Fe and Ni, work functions were 0.25 to 1.0 eV too low, and Fe's mean surface energy matched measurement; other magnets' are untested."}, "notes": ["The slab was started in the crystal's magnetic order, and no other was tried at the face.", "The surface stress is rough: in our test on one face of a metal, it went from 0.8 to 1.9 N/m with the mesh and the thickness.", "The moments are sizes, for each element's outermost atoms, however deep those lie. Each is within a sphere whose radius is about 0.4 of its atom's shortest bond, so a change in that bond at the face changes the value by that alone.", "The cut leaves half of one plane on each side, and a face that ends in a whole plane can have very different values.", "The cut breaks 25.0 Fe–Sn (2.87 Å), 16.7 Fe–Fe (2.45 Å), 16.7 Ti–Fe (2.87 Å) and 8.3 Ti–Sn (3.00 Å) bonds per nm², for the two new faces together.", "The slab is bare and stoichiometric. A learned potential (PET-OMat) chose its cut and starting positions, from which r²SCAN relaxed it. A reconstruction may have been missed, and no other thickness was tried.", "The values leave out spin–orbit coupling.", "The remaining notes are on the crystal's structure and ground state.", "r²SCAN puts the magnetic metals Cr, Fe and Co too low in energy beside many of their compounds, so one that has been made can seem unstable, most of all where that element is among its competing phases.", "r²SCAN can give a metal moments that are too large, or that the real one lacks, and can choose the wrong order."], "structure": {"cell": {"a": 6.923}, "sites": [["Ti", "4a", 0, 0, 0], ["Fe", "16e", 0.6251, 0.6251, 0.6251], ["Sn", "4c", 0.25, 0.25, 0.25]], "relaxed_in": "r²SCAN", "starting_structure": "a calculated one from the Alexandria database", "slab": {"atoms": 36, "thickness_A": 10.4, "surface_cell": {"a": 6.92, "b": 6.92, "gamma": 90.0}}}, "values": {"surface_energy_J_per_m2": 2.06, "work_function_eV": 4.39, "tensile_surface_stress_averaged_over_directions_N_per_m": 1.4, "outer_atoms_move_out_from_slab_middle_A": {"Sn": -0.07}, "moment_within_spheres_of_topmost_atoms_μB": {"Fe": 2.96, "Ti": 1.2}, "their_moment_within_spheres_in_the_crystal_μB": {"Fe": 2.55, "Ti": 1.26}}, "ground_state": {"method": "r²SCAN", "program": "dft", "energy_above_hull_meV_per_atom": 6, "magnetic_order": "ferrimagnetic"}, "notes_on_the_results": {"notes": ["Another cut of this face gives 2.06 J/m², as the mean of its two sides."]}, "run_times": {"this_property": ["The learned potential PET-OMat, first guess at the structure, which DFT may not use (6 atoms): 12 s on 4 vCPUs (AMD EPYC).", "The learned potential PET-OMat, screening and relaxations of candidate slabs, 3 runs (at most 96 atoms): from 31 s (1 face) to 2.4 min (7 faces) on 16 vCPUs, summing to 3.5 min.", "r²SCAN relaxation in a fixed cell, 6 runs (spin-polarised, cell with vacuum): from 56 s (18 atoms, 64 k-points, 4 steps) to 4.8 min (36 atoms, 36 k-points, 5 steps) on 16 vCPUs (Intel Xeon), summing to 16 min.", "r²SCAN single point, 8 runs (spin-polarised): from 35 s (18 atoms, 144 k-points, cell with vacuum) to 5.0 min (36 atoms, 84 k-points, cell with vacuum) on 16 vCPUs (Intel Xeon), summing to 24 min.", "r²SCAN single point, 3 runs (6 atoms, spin-polarised): from 3.4 min (2,736 k-points) to 5.8 min (2,592 k-points) on 4 vCPUs (Intel Xeon), summing to 13 min.", "Together these used 12 vCPU-hours.", "These runs were for 6 cuts of its faces together."]}}